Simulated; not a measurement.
{"fragment": "H", "formula": "H", "covered_by": "N(CH3)2*, 5 in the cell, or 4.5 a nm²", "face": "Mo(110)", "about": "Part of a network of reactions for the thermal atomic layer deposition of Mo on itself. The slab was cut from the crystal at rev-vdW-DF2's lattice (a = 3.149 Å), and is 6.7 Å thick, with its lowest 50% of atoms held. In rev-vdW-DF2's tests of this slab with Cl, CO and an adatom, a finer k-mesh than the energies' moved an energy of adsorption by up to 0.03 eV (1.5%), a wider cell (where the site was the same) by 0.02 eV (0.8%), and more held layers by 0.02 eV (0.9%), where the percentages are of those energies' mean size. ", "method": "Plane-wave PAW DFT in our DFT code. rev-vdW-DF2 made the structures and vibrations, from starts that learned potentials proposed, and r²SCAN+rVV10, optB88-vdW and RPBE are single points on those structures. optB88-vdW is close kin to rev-vdW-DF2, so their agreement shows little. RPBE has no dispersion, so it binds large fragments too weakly, to the slab and to each other. A star marks what is adsorbed. Energies are electronic, with no zero-point energy unless they say so. PET-MAD ran with D3 dispersion. The slab is Mo64, with its lowest 32 atoms held, in a cell of 1.12 nm² by 22.5 Å, with a dipole correction. Its k-mesh is 2×2 shifted for structures and 3×3 for energies, which are extrapolated from a Gaussian smearing of 0.2 eV. Each energy had a search for lower electronic states. rev-vdW-DF2's also tested for a magnet, and the other methods have spin only where it found one. In a bond or a structure the slab's atoms are marked (s) and the layer's (l), and z is from the slab's highest atom under the layer alone. Atoms count as bonded within 1.22 times the sum of their covalent radii plus 0.1 Å, and hollows of different stacking aren't told apart. Wavenumbers are with the slab held still, so by the reduced mass the stretch of a bond to one of its atoms is too low, by up to about half where that atom is much the lighter. The layer is held still too, so the stretch of a heavy atom's bond to one of its light atoms can be several times too low. The layer's copies are spectators, and whatever the equation names is added to them. Every structure has that same count, which stay whole on the slab but are arranged anew, and its energy is taken against the layer alone, as its own search arranged it, which needn't be the lowest way. What is added can squeeze the spectators into the rest of a small cell, which can cost more than on a wide face at this coverage. Only a metal atom that is added, bare or in a complex, may bond to spectators, and not if one of its ligands is their like. Any other bond to one counts as another species, and so as another step. Whether such a layer would form, or last at a process's temperature, isn't tested here.", "the_layer_alone_in_rev-vdW-DF2": {"copies_by_their_bonds": {"N to 2 Mo": 3, "H to 1 Mo; N to 2 Mo": 2}}, "known_errors": ["Against 9 binding energies of H, O and small molecules on Ru, Rh and Ir, derived from measurements, the mean absolute error was 0.33 eV (29% of the mean size) in rev-vdW-DF2, 0.49 (43%) in r²SCAN+rVV10, 0.33 (29%) in optB88-vdW and 0.29 (25%) in RPBE. In rev-vdW-DF2, all of them were too strong. RPBE's error is mostly that of NH₃ and two alkanes, which it binds too weakly or not at all. In rev-vdW-DF2, 7 differences between them of over 0.2 eV (0.61 on average) were 25% off, and 100% had the right sign. So rev-vdW-DF2 missed our pass mark (0.2 eV and 25%, with differences under 50% off and 85% right in sign). Trends between faces are barely tested. No measured case had a halogen, a precursor or a large ligand, or was on Mo or a compound.", "That check is of clean faces. Among spectators only two values were checked, water's binding among O on Ru and CO's barrier to burning among O on Rh (with 0.44 of a layer, against the measured 0.5), and the mean absolute error was 0.18 eV (20% of the mean size) in rev-vdW-DF2, 0.33 (37%) in r²SCAN+rVV10, 0.18 (21%) in optB88-vdW and 0.27 (30%) in RPBE. These are too few for a pass.", "A lower arrangement may exist. A fragment that is no step's reactant has seldom had such a start.", "Of 161 random states and tops on covered faces, a search twice as long from another seed found one lower by over 0.1 eV for 29 (18%), by 1.12 eV at most, and only a higher one for 25. It found one for 1 of the 2 that had none.", "In 14 random cases with no spin in the narrower cells, VASP's r²SCAN+rVV10 gave the saddles' heights over their two ends within 0.008 eV of this program's on average (1.0% of their mean size), and 0.04 eV at worst."], "search": "The learned potential PET-MAD relaxed 56 starts, and then 32 changes to the lowest. Some were set aside, as it bonded to a spectator (1 start). Another learned potential relaxed the lowest again. DFT relaxed 4 of the proposed structures.", "reaction": "0.5 H2(g) → H*", "its_energy_eV": {"covered": {"rev-vdW-DF2": -0.71, "r²SCAN+rVV10": -0.83, "optB88-vdW": -0.67, "RPBE": -0.53, "range": "0.30 eV, 44% of their mean size (0.16 eV without RPBE)", "signs": "agree"}, "clean": {"rev-vdW-DF2": -0.7, "r²SCAN+rVV10": -0.81, "optB88-vdW": -0.67, "RPBE": -0.58}}, "rise_from_the_clean_face_eV": {"rev-vdW-DF2": 0.0, "r²SCAN+rVV10": -0.02, "optB88-vdW": 0.01, "RPBE": 0.05, "range": "0.07 eV, of values near zero (0.03 eV without RPBE)", "signs": "too near zero to tell"}, "in_rev-vdW-DF2": {"bonded": "H to 3 Mo", "bonded_on_the_clean_face": "H to 3 Mo", "bonds_to_the_slab_Å": {"H1–Mo(s)": [1.91, 2.0, 2.05]}, "bader_charge_e": -0.44, "work_function_eV": {"the_layer_alone": 3.08, "with_it": 3.07}, "wavenumbers_cm-1": "733 918 1279", "to_the_nearest_spectators_Å": ["H1–H(l) 2.37", "H1–H(l) 2.48", "H1–N(l) 2.78"], "structure_Å": "H1 0.00 0.00 0.78; Mo(s) 1.39 1.01 -0.24; Mo(s) -0.36 -1.66 -0.38; Mo(s) -1.33 0.89 -0.26; H(l) 1.13 -0.13 2.86; H(l) -0.54 -2.15 1.88; N(l) -2.48 0.98 1.59"}, "run_times": ["a search for a fragment's layers with the learned potential PET-MAD (136 atoms): 2,316 s on 16 vCPUs (AMD EPYC).", "anneals by molecular dynamics, and relaxations with a learned potential, and not DFT (109 atoms): 113 s on one shared H100.", "relaxations with a learned potential, and not DFT, 2 runs (109 to 110 atoms): 2 s each on one shared H100.", "rev-vdW-DF2 relaxation of a slab in our DFT code, 9 runs (109 to 110 atoms): 74 to 183 s each on 16 vCPUs (AMD EPYC).", "rev-vdW-DF2 single point on a slab in our DFT code, with a search for lower electronic states, 4 runs (109 to 110 atoms): 26 to 447 s each on 16 vCPUs (AMD EPYC).", "a search for a fragment's poses with the learned potential PET-MAD (65 atoms): 28 s on 16 vCPUs (AMD EPYC).", "a search for a fragment's poses among spectators with the learned potential PET-MAD (110 atoms): 501 s on 16 vCPUs (AMD EPYC).", "r²SCAN+rVV10 single point on a slab in our DFT code, with a search for lower electronic states, 2 runs (109 to 110 atoms): 159 to 249 s each on 16 vCPUs (AMD EPYC).", "optB88-vdW single point on a slab in our DFT code, with a search for lower electronic states, 2 runs (109 to 110 atoms): 46 to 63 s each on 16 vCPUs (AMD EPYC).", "RPBE single point on a slab in our DFT code, with a search for lower electronic states, 2 runs (109 to 110 atoms): 58 to 61 s each on 16 vCPUs (AMD EPYC).", "rev-vdW-DF2 force constants of an adsorbate by finite differences in our DFT code (110 atoms): 102 s on 16 vCPUs (AMD EPYC)."]}